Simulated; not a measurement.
{"reaction": "[MoF₄(H₂O)₂]⁻ + F⁻ ⇌ [MoF₅(H₂O)]²⁻ + H₂O", "what": "Binding of F⁻, to give Mo(III) with 5 × fluoride, at a net charge of −2", "ligand": {"name": "fluoride", "as_a_neutral_molecule": "HF", "SMILES_without_its_movable_protons,_and_with_its_donors_numbered": "[F-:1]"}, "about": "An equilibrium in water at 25 °C and infinite dilution, of the sort that decides what wet etches, cleans and polishes dissolve and keep in solution. A complex here has one central atom, and is given in its lowest form found, with whatever number of bound waters that has. Ions and ligands are crossed to fill series, so many of these species would really precipitate, polymerise or react further, or form too slowly to be seen, and none of that is considered.", "series": ["Binding of F⁻, to give M(III) with 5 × fluoride, at a net charge of −2", "Binding of L, with a charge of −1, to give Mo(III) with 5 × L, at a net charge of −2", "Binding of F⁻, to give Mo(III) with n × fluoride, at a net charge of +3 − n"], "method": {"solvent": "There are two models of the water, both inside a continuum. The fuller one gives each solute 12 explicit outer waters, beyond any that are bound to its centre. The other has no outer waters. The continuum has no hydrogen bonds, and hydrates small or highly charged ions too weakly, so without outer waters a reaction that neutralises charge is often too favourable by many powers of ten.", "structures": "The learned potential OrbMol-v2, with a cheap continuum and corrections from DFT, searched the number of bound waters, the donors, the protons' places, the shape and the conformation. The lowest forms were then relaxed in B3LYP-D4 by PySCF, in C-PCM water with SMD's radii, with def2-SVP on H to F, def2-TZVP on heavier atoms (less the main groups' f functions), and diffuse functions on N, chalcogens and halogens. They were ranked by their free energy in ωB97M-V, the main method, less 8 kJ/mol for each bound water, which is our estimate of its gain from outer waters. The lowest was given outer waters, as were any close second and any likely form with one or two more bound waters, which may last only among outer ones. The lowest of those was then taken, by that method and the potential's vibrations, or by DFT's own where those were in doubt. It's used in every method. The model with no outer waters uses the form from which that cluster was begun, which needn't be its own lowest. Except under its clusters, a species is described below as it is with no outer waters.", "outer_waters": "The learned potential searched about 250 arrangements of the outer waters on that form, and B3LYP-D4 relaxed the whole of the likeliest cluster in which the solute keeps its protons and ligands. Its vibrations are from one-sided differences of DFT's forces, less the potential's estimate of their anharmonic error. A solute X has the chemical potential of X(H₂O)₁₂, less that of (H₂O)₁₂ at a twelfth of the liquid's concentration. One minimum so stands for the liquid's many arrangements. Bound waters may come off as it relaxes, which leaves more than 12 outer ones, and those further ones are subtracted at water's own chemical potential. The solute's conformation isn't searched again among the waters, so it may keep an inner hydrogen bond that they would really open. A free ligand, or an ion with only water's ligands, usually has the mean of two or three independent searches. Any CCSD(T) value with outer waters is ωB97M-V's, plus what CCSD(T) changes in the reaction without them, in which each proton is for this counted as H₃O⁺ less H₂O. There is none if a species has another form among the waters.", "free_energies": "All methods share the terms for nuclear motion: a rigid rotor with B3LYP-D4's unscaled harmonic vibrations, from differences of its forces, with Grimme's free-rotor entropy for modes under about 100 cm⁻¹. Small imaginary wavenumbers, which waters' nearly free turns often give, count as real. The terms include the spin's multiplicity and the symmetry number, which for a complex and its clusters is that of its donors on the nearest ideal polyhedron, halved if it's chiral and its ligand isn't. A linear complex has the whole molecule's, if that is larger. Other forms, conformers and orbital degeneracy aren't counted. Solutes are at 1 mol/L, and water is the pure liquid.", "stand_ins": "So it searched again, with a closed-shell element standing in for the centre, for the forms and outer waters of [MoF₄(H₂O)₂]⁻, and for the forms and outer waters of [MoF₅(H₂O)]²⁻. DFT relaxed both results with the real element, and the second was taken if it was clearly lower or a new form.", "energies": "Final energies are single points by PySCF, in the def2-TZVPD basis with density fitting, in SMD's continuum of water at 25 °C, with SMD18's radii for Br and I and at least 2 Å for each metal. Elements past Kr have def2's scalar-relativistic core potentials, and there is no other relativity, no spin–orbit coupling and no counterpoise correction. The second continuum is C-PCM, with 1.2 times the van der Waals radii (1.32 Å for H, and at least 2.4 Å for metals) and no surface tensions. The values in a vacuum are on the same structures. There most ions with two or more negative charges don't bind their last electrons, which only the basis holds in. Open shells are unrestricted. Several fillings of the centre's open shell were tried where its levels lie close.", "water": "With outer waters, a water molecule's chemical potential is the step from (H₂O)₁₂ to (H₂O)₁₃, by the means of about 16 searches of each. Without them, it's that of one molecule in the continuum, at 55.34 mol/L.", "properties": "Charges, spins and Wiberg's bond orders are of ωB97M-V's orbitals in SMD, in intrinsic atomic orbitals that are built on the free atoms' Hartree–Fock orbitals. The frontier levels are that calculation's too, where the lowest empty one is often a diffuse state, and the dipole is about the centre of mass.", "tests": "Of 464 species that were searched again with twice the starts, 13 came out over 14 kJ/mol lower with outer waters, which is 2.5 powers of ten in a constant, and 13 as much higher. The largest fall was 25 kJ/mol. Of 925 searches of outer waters on ions that had several, 1 ended over 25 kJ/mol above their middle one, or the lower of two. Such a stray is left out, but wouldn't be noticed in a complex with a ligand, which nearly always has only one. In 189 reactions with no outer waters, ωB97M-V/def2-QZVPPD was 2.9 kJ/mol from the main method on average (4.2% of their free energies' mean size). In 189 reactions with no outer waters, ωB97M-V by Psi4 was 0.9 kJ/mol from the main method on average (1.3% of their free energies' mean size).", "runs": "The runs below include those on rival forms, whose warnings needn't apply to the forms that are used."}, "results": [{"model": "with 12 outer waters", "equation": "[MoF₄(H₂O)₂]⁻ + F⁻ ⇌ [MoF₅(H₂O)]²⁻ + H₂O", "known_error": "Against 553 binding constants that were measured, or follow from measured constants, ωB97M-V's values with 12 outer waters were 2.5 powers of ten off on average (50% of their mean size), with a mean error of +1.8. The other methods' average misses were: PBE0-D3(BJ) 3.3, r²SCAN-D4 2.9, CCSD(T) 2.5 (on 131). Between like-charged cases that differ only in the ion or the ligand, the 2741 changes were off by 67% of their measured mean size, and 92% of the 1754 of a power of ten or more had the right sign. Within one oxidation state, the 2708 changes were off by 67% of their measured mean size, and 92% of the 1736 of a power of ten or more had the right sign. The check of ωB97M-V, whose marks were 2 powers of ten, 50% and 85%, was missed. For the 270 with a ligand that we class, like this one, as binding by one donor, the mean error was +0.3, with a standard deviation of 1.9. For the 12 with this case's charges, the mean error was −0.8, with a standard deviation of 2.0. For the 44 with this ligand, the mean error was +0.1, with a standard deviation of 1.5. Too few have this ion to give an error for those.", "scatter": "Independent searches of one solute's outer waters scatter by about 6 kJ/mol, which here is a standard deviation of about 1.5 in the value.", "log₁₀ K of binding": {"ωB97M-V": -2.1, "PBE0-D3(BJ)": -2.6, "r²SCAN-D4": -3.0}, "agreement": "The 3 methods agree in sign, and span 0.9, or 43% of ωB97M-V's value. They share the structures and the model of the water, whose errors aren't in that spread."}, {"model": "with no outer waters", "equation": "[MoF₄(H₂O)₂]⁻ + F⁻ ⇌ [MoF₅(H₂O)]²⁻ + H₂O", "known_error": "Against 553 binding constants that were measured, or follow from measured constants, ωB97M-V's values with no outer waters were 9.3 powers of ten off on average (185% of their mean size), with a mean error of +9.3. The other methods' average misses were: PBE0-D3(BJ) 10.0, r²SCAN-D4 10.1, LC-ωPBE-D3(BJ) 10.4, CCSD(T) 9.1 (on 188). Between like-charged cases that differ only in the ion or the ligand, the 2741 changes were off by 121% of their measured mean size, and 93% of the 1754 of a power of ten or more had the right sign. Within one oxidation state, the 2708 changes were off by 120% of their measured mean size, and 93% of the 1736 of a power of ten or more had the right sign. The check of ωB97M-V, whose marks were 2 powers of ten, 50% and 85%, was missed. For the 270 with a ligand that we class, like this one, as binding by one donor, the mean error was +6.9, with a standard deviation of 5.1. For the 12 with this case's charges, the mean error was +3.5, with a standard deviation of 5.4. For the 44 with this ligand, the mean error was +14.4, with a standard deviation of 3.7. Too few have this ion to give an error for those.", "log₁₀ K of binding": {"ωB97M-V": 10.9, "PBE0-D3(BJ)": 10.5, "r²SCAN-D4": 11.6, "LC-ωPBE-D3(BJ)": 10.2}, "agreement": "The 4 methods agree in sign, and span 1.4, or 13% of ωB97M-V's value. They share the structures and the model of the water, whose errors aren't in that spread.", "in_another_continuum": {"ωB97M-V in C-PCM": 10.9}}], "free_energy's_parts_kJ_per_mol": {"ωB97M-V energy in a vacuum": 138.1, "ωB97M-V SMD solvation": -199.1, "B3LYP-D4 nuclear motion, with spin and symmetry": -1.3, "total with no outer waters": -62.3, "ωB97M-V change to the model with outer waters": 74.5, "total with 12 outer waters": 12.2}, "species": [{"species": "[MoF₄(H₂O)₂]⁻", "spin": "quartet", "spins_tried": ["quartet"], "ωB97M-V_⟨S²⟩": 3.757, "coordination_number": 6, "shape": "octahedral", "opposite_each_other": ["F and F", "F and H₂O", "F and H₂O"], "bonds_to_the_centre": [{"donor": "F", "B3LYP-D4_lengths_Å": [2.022, 2.023, 2.048, 2.049], "ωB97M-V_bond_orders": [0.49, 0.49, 0.44, 0.44]}, {"donor": "H₂O", "B3LYP-D4_lengths_Å": [2.231, 2.232], "ωB97M-V_bond_orders": [0.27, 0.27]}], "ωB97M-V_charges_e": {"Mo": 1.55, "F, on average": -0.71, "H₂O, on average": 0.15}, "ωB97M-V_spin_on_the_centre": 2.76, "most_positive_proton": {"on": "O", "ωB97M-V_charge_e": 0.437, "B3LYP-D4_bond_length_Å": 0.972}, "ωB97M-V_levels_eV": {"highest filled": -7.294, "lowest empty": 0.709}, "ωB97M-V_dipole_D": 16.51, "ωB97M-V_SMD_solvation_energy_kJ_per_mol": -422.3, "B3LYP-D4_zero_point_energy_kJ_per_mol": 146.6, "symmetry_number": 2, "searched": {"relaxations by the learned potential": 352, "constitutions ranked by DFT": 9, "forms that DFT began to relax": 10}, "its_clusters_with_outer_waters": [{"hydrogen_bonds_given_to_the_outer_waters": 4, "hydrogen_bonds_taken_from_them": 7, "ωB97M-V_charge_on_them_e": -0.1, "B3LYP-D4_bonds_to_the_centre_Å": {"F": [2.039, 2.044, 2.062, 2.078], "H₂O": [2.176, 2.185]}, "ωB97M-V_chemical_potential_less_that_with_no_outer_waters_kJ_per_mol": -55.0}]}, {"species": "F⁻", "spin": "singlet", "ωB97M-V_most_negative_donor's_charge_e": -1.0, "ωB97M-V_levels_eV": {"highest filled": -10.196, "lowest empty": 3.901}, "ωB97M-V_dipole_D": 0.0, "ωB97M-V_SMD_solvation_energy_kJ_per_mol": -358.7, "B3LYP-D4_zero_point_energy_kJ_per_mol": 0.0, "symmetry_number": 1, "its_clusters_with_outer_waters": [{"hydrogen_bonds_given_to_the_outer_waters": 0, "hydrogen_bonds_taken_from_them": 5, "ωB97M-V_charge_on_them_e": -0.36, "ωB97M-V_chemical_potential_less_that_with_no_outer_waters_kJ_per_mol": -73.5}, {"hydrogen_bonds_given_to_the_outer_waters": 0, "hydrogen_bonds_taken_from_them": 4, "ωB97M-V_charge_on_them_e": -0.35, "ωB97M-V_chemical_potential_less_that_with_no_outer_waters_kJ_per_mol": -68.4}, {"hydrogen_bonds_given_to_the_outer_waters": 0, "hydrogen_bonds_taken_from_them": 4, "ωB97M-V_charge_on_them_e": -0.33, "ωB97M-V_chemical_potential_less_that_with_no_outer_waters_kJ_per_mol": -70.5}]}, {"species": "[MoF₅(H₂O)]²⁻", "spin": "quartet", "spins_tried": ["quartet"], "ωB97M-V_⟨S²⟩": 3.757, "coordination_number": 6, "shape": "octahedral", "opposite_each_other": ["F and F", "F and F", "F and H₂O"], "bonds_to_the_centre": [{"donor": "F", "B3LYP-D4_lengths_Å": [2.039, 2.066, 2.067, 2.067, 2.068], "ωB97M-V_bond_orders": [0.46, 0.42, 0.42, 0.42, 0.41]}, {"donor": "H₂O", "B3LYP-D4_lengths_Å": [2.247], "ωB97M-V_bond_orders": [0.26]}], "ωB97M-V_charges_e": {"Mo": 1.55, "F, on average": -0.74, "H₂O": 0.15}, "ωB97M-V_spin_on_the_centre": 2.76, "most_positive_proton": {"on": "O", "ωB97M-V_charge_e": 0.434, "B3LYP-D4_bond_length_Å": 0.972}, "ωB97M-V_levels_eV": {"highest filled": -6.711, "lowest empty": 0.902}, "ωB97M-V_dipole_D": 10.11, "ωB97M-V_SMD_solvation_energy_kJ_per_mol": -949.3, "B3LYP-D4_zero_point_energy_kJ_per_mol": 85.0, "symmetry_number": 4, "searched": {"relaxations by the learned potential": 352, "constitutions ranked by DFT": 8, "forms that DFT began to relax": 13}, "B3LYP-D4_harmonic_wavenumbers_cm⁻¹": "76 118 120 145 158 160 165 189 200 201 325 406 416 418 428 463 481 616 1587 3737 3808", "B3LYP-D4_atoms_Å": "Mo 0.000 0.000 0.000; F 0.786 -0.052 1.911; F 0.061 2.038 -0.029; F -0.787 -0.059 -1.911; F 1.910 -0.125 -0.780; F -1.914 0.013 0.780; O -0.074 -2.245 0.064; H -0.677 -2.658 -0.577; H 0.782 -2.685 -0.072", "its_clusters_with_outer_waters": [{"hydrogen_bonds_given_to_the_outer_waters": 2, "hydrogen_bonds_taken_from_them": 7, "ωB97M-V_charge_on_them_e": -0.32, "B3LYP-D4_bonds_to_the_centre_Å": {"F": [2.047, 2.056, 2.057, 2.085, 2.097], "H₂O": [2.162]}, "ωB97M-V_chemical_potential_less_that_with_no_outer_waters_kJ_per_mol": -60.4}], "the_first_cluster's_B3LYP-D4_atoms_Å": "Mo 0.000 0.000 0.000; F 0.778 -0.155 1.897; F -0.009 2.041 0.162; F -0.738 0.181 -1.941; F 1.907 0.035 -0.769; F -1.952 -0.115 0.758; O -0.030 -2.153 -0.194; H -0.788 -2.614 -0.636; H 0.422 -2.805 0.405; O -0.433 -1.985 -3.475; H -0.557 -1.140 -2.982; H -0.976 -2.612 -2.959; O 2.264 -1.893 -2.591; H 1.353 -2.030 -2.934; H 2.164 -1.159 -1.938; O 1.625 -3.477 3.824; H 0.927 -2.775 3.940; H 1.367 -4.197 4.419; O -3.970 3.064 -1.480; H -4.870 2.930 -1.148; H -3.728 2.202 -1.911; O -2.107 -3.252 -1.515; H -2.400 -4.136 -1.246; H -2.832 -2.629 -1.255; O -3.801 -1.261 -0.754; H -3.171 -0.803 -0.142; H -4.599 -1.434 -0.232; O -2.207 3.486 0.673; H -1.411 2.940 0.478; H -2.818 3.322 -0.079; O -3.248 0.707 -2.649; H -3.666 0.020 -2.089; H -2.291 0.591 -2.439; O 1.215 -4.054 1.221; H 1.388 -3.885 2.188; H 0.680 -4.862 1.192; O -0.206 -1.503 3.923; H -1.026 -1.846 3.501; H 0.185 -0.944 3.205; O 3.062 -4.001 -0.953; H 2.456 -4.005 -0.184; H 2.744 -3.264 -1.527; O -2.416 -2.217 2.377; H -2.184 -3.001 1.857; H -2.250 -1.459 1.770"}], "run_times": ["a search by a learned potential (OrbMol-v2, with a cheap continuum), with single points and forces by B3LYP-D4 in C-PCM water in PySCF, 2 runs (11 to 12 atoms): 122 to 124 s each on 8 vCPUs (AMD EPYC).", "relaxation of the likeliest forms by B3LYP-D4 in C-PCM water, in PySCF, 4 runs (9 to 12 atoms): 172 to 605 s each on 8 vCPUs (AMD EPYC, Intel Xeon).", "a search by a learned potential (OrbMol-v2, with a cheap continuum and a closed-shell stand-in for the centre), with single points and forces by B3LYP-D4 in C-PCM water in PySCF, 2 runs (9 to 11 atoms): 156 to 160 s each on 8 vCPUs (AMD EPYC, Intel Xeon).", "a search by a learned potential (OrbMol-v2, with a cheap continuum), with single points by B3LYP-D4 in C-PCM water in PySCF (3 atoms): 18 s on 8 vCPUs (AMD EPYC).", "relaxation of the likeliest forms by B3LYP-D4 in C-PCM water, in PySCF (3 atoms): 17 s on 4 vCPUs (AMD EPYC).", "vibrations by B3LYP-D4 in C-PCM water, in PySCF, 2 runs (3 to 9 atoms): 5 to 253 s each on 4 vCPUs (AMD EPYC).", "def2-TZVPD single points in PySCF, in four functionals in SMD water, and in ωB97M-V also in C-PCM and a vacuum, 5 runs (1 to 11 atoms): 8 to 241 s each on 4 vCPUs (AMD EPYC).", "vibrations by B3LYP-D4 in C-PCM water, in PySCF (11 atoms): 100 s on 16 vCPUs (AMD EPYC).", "a search of outer waters by a learned potential (OrbMol-v2, with a cheap continuum), 5 runs (37 to 47 atoms): 409 to 746 s each on 32 vCPUs (AMD EPYC, Intel Xeon).", "relaxation with outer waters by B3LYP-D4 in C-PCM water, in PySCF, 7 runs (37 to 47 atoms): 219 to 1,187 s each on 16 vCPUs (AMD EPYC).", "a search of outer waters by a learned potential (OrbMol-v2, with a cheap continuum), with a closed-shell stand-in for the centre, 2 runs (45 to 47 atoms): 927 to 1,101 s each on 32 vCPUs (AMD EPYC).", "vibrations with outer waters by B3LYP-D4 in C-PCM water, in PySCF, 7 runs (37 to 47 atoms): 590 to 2,027 s each on 32 vCPUs (AMD EPYC, Intel Xeon).", "def2-TZVPD single points in PySCF, in three functionals in SMD water, 2 runs (45 to 47 atoms): 947 to 994 s each on 16 vCPUs (AMD EPYC, Intel Xeon).", "single point by B3LYP-D4 in C-PCM water, in PySCF (1 atoms): 10 s on 4 vCPUs (AMD EPYC).", "def2-TZVPD single points in PySCF, in three functionals in SMD water, 3 runs (37 atoms): 510 to 528 s each on 8 vCPUs (AMD EPYC)."]}